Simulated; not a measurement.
{"formula": "Sr3ZnRu2O9", "space_group": "P-3m1", "property": "band gap", "method": {"name": "HSE06, without phonons or spin–orbit coupling", "program": "dft", "known_error": "In our one test on a magnet of a 4d or 5d metal HSE06's gap was about 2 eV wider than the measured one, and in 44 magnetic insulators of 3d metals it missed by 0.7 eV on average."}, "notes": ["Excitations within a partly filled d shell can absorb light far below this gap.", "The remaining notes are on the crystal's structure and ground state.", "r²SCAN can choose the wrong magnetic order, or give one to a crystal that really has none."], "caution": "The crystal's structure or ground state is in some doubt; see the notes after the results.", "values": {"band_gap_eV": 2.63, "gap_type": "indirect", "valence_top_at": "L", "conduction_bottom_at": "M", "least_direct_gap_eV": 2.67, "least_direct_gap_at": "L"}, "structure": {"cell": {"a": 5.571, "c": 6.833}, "sites": [["Sr", "1a", 0, 0, 0], ["Sr", "2d", "1/3", "2/3", 0.3388], ["Zn", "1b", 0, 0, 0.5], ["Ru", "2d", "1/3", "2/3", 0.8302], ["O", "3e", 0.5, 0, 0], ["O", "6i", 0.1714, 0.8286, 0.6737]], "relaxed_in": "r²SCAN", "starting_structure": "a calculated one from the Alexandria database"}, "ground_state": {"method": "r²SCAN", "program": "dft", "energy_above_hull_meV_per_atom": 8, "band_gap_eV": 1.3, "magnetic_order": "antiferromagnetic"}, "notes_on_the_results": {"notes": ["The remaining notes are on the crystal's structure and ground state.", "The crystal lies 8 meV per atom above another structure of this formula, one built by analogy with a form of Sr₃CaRu₂O₉, in space group P2_1/c.", "The ground state leaves out spin–orbit coupling, which is strong on Ru, and can change or remove the moments, and with them the order and any gap."]}, "run_times": {"this_property": ["HSE06 single point with band energies (15 atoms, 36 k-points, bands at 3 k-points, spin-polarised): 60 s on 16 vCPUs (Intel Xeon)."]}}